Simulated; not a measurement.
{"formula": "InSb", "space_group": "F-43m", "property": "the volume at which its energy is least, and the bulk modulus", "method": {"name": "AFQMC on the volume, starting from the crystal as relaxed in r²SCAN+rVV10", "program": "Our DFT code; VASP 6.6.1", "by_quantity": ["bulk modulus: AFQMC, under hydrostatic pressure; in a supercell of 8 atoms, carried to the infinite crystal by the RPA", "volume: AFQMC; in a supercell of 8 atoms, carried to the infinite crystal by the RPA"], "in_general": "Auxiliary-field quantum Monte Carlo (AFQMC), without a constraint, in a supercell of up to 168 electrons, carried to the infinite crystal by Hartree–Fock and the random-phase approximation (RPA). It takes three volumes, without vibrations. For twelve simple crystals its volumes lay 0.9% above the measurements in Goldzak et al. (2022) on average, and r²SCAN's 1.2%. Its bulk moduli missed by 2% (at most 8%), and r²SCAN's by 3%. Our DFT code does the random walk, with harder atomic datasets than a ground state's, at their own cutoff. VASP gives Hartree–Fock and the RPA. Our own scripts choose the supercells, extrapolate in the basis and the k-mesh, and add the parts.", "caveats": ["Our DFT code calculated the energy by auxiliary-field quantum Monte Carlo (AFQMC) at 31.37, 34.67 and 38.32 Å³ per atom, in a supercell of 8 atoms at one k-point, with a basis made from PBEsol's orbitals. VASP carried it to the infinite crystal by the random-phase approximation (RPA) on Hartree–Fock orbitals.", "The errors are judged from the walk's noise, and from our tests on other crystals against measurements and in larger supercells."]}, "notes": ["Our DFT code calculated the energy by auxiliary-field quantum Monte Carlo (AFQMC) at 31.37, 34.67 and 38.32 Å³ per atom, in a supercell of 8 atoms at one k-point, with a basis made from PBEsol's orbitals. VASP carried it to the infinite crystal by the random-phase approximation (RPA) on Hartree–Fock orbitals.", "The errors are judged from the walk's noise, and from our tests on other crystals against measurements and in larger supercells. The curve's shape is r²SCAN+rVV10's: the volume takes only its slope from AFQMC, and the bulk modulus its curvature too."], "values": {"volume_by_AFQMC_in_Å³_per_atom": 33.8, "correction_by_AFQMC_to_the_volume_in_%": -2.5, "bulk_modulus_by_AFQMC_in_GPa": 55}, "structure": {"cell": {"a": 6.522}, "sites": [["In", "4a", 0, 0, 0], ["Sb", "4c", 0.25, 0.25, 0.25]], "relaxed_in": "r²SCAN+rVV10", "starting_structure": "a measured one from the Crystallography Open Database"}, "notes_on_the_results": {"notes": ["Volume by AFQMC: 33.80 ± 0.38 Å³ per atom, with the atoms at rest, which is 2.5% smaller than r²SCAN+rVV10's 34.67. That makes a = 6.467 ± 0.024 Å.", "Bulk modulus by AFQMC: 55 ± 4 GPa, at that volume. On the same path r²SCAN+rVV10 gives 46 GPa, at its own volume.", "From the smallest volume to the largest, AFQMC's energy changes by 43 meV per atom, and r²SCAN+rVV10's by −9. Of AFQMC's, Hartree–Fock gives −127, the RPA's correlation 195 and the walk −25.", "Found in the same way, and set against r²SCAN+rVV10's, the volume with Hartree–Fock alone is over 5% larger, and with the RPA on Hartree–Fock orbitals it is about 4% smaller."], "on_the_method": {"uncertainty_of_the_calculation": {"bulk modulus": "4.0 GPa", "volume": "0.38 Å³ per atom"}}}, "run_times": {"this_calculation": ["Our DFT code, PBEsol ground state (2 atoms, 4×4×4 k-mesh): 2 s on 4 vCPUs (Intel Xeon).", "Our DFT code, r²SCAN+rVV10 relaxation in a fixed cell, 3 runs (2 atoms, 8×8×8 k-mesh, 1 step): 4 to 8 s each on 4 vCPUs (Intel Xeon), summing to 19 s.", "Our DFT code, free-projection AFQMC energy with its PBEsol orbitals, 3 runs (8 atoms, 1 k-point, 72 correlated electrons, 234 orbitals): from 14 min (statistical error of 0.8 meV per atom) to 42 min (statistical error of 0.9 meV per atom) on 32 vCPUs (Intel Xeon), summing to 82 min."]}}